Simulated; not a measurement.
{"material": "amorphous SiO₂/largely crystalline HfO₂ with an oxide layer of 75% Y and 25% Ti", "family": "dipole layers between amorphous silica and largely crystalline hafnia", "design": {"dopant": "Ti", "codopant": "Y", "share": 75}, "added_cations_1e14_per_cm2": {"Ti": 1.81, "Y": 5.44}, "method": "Learned potentials made this structure. NEP89 quenched the two films, and PET-MAD relaxed them, and then, with every mass set to 25 u, melted the middle of the stack at 5000 K, held it at 3200 K for 4.5 ps, cooled it to 1400 K in 9 ps and then to 100 K, and relaxed it. r²SCAN at 500 eV (PAW, Γ point, dipole correction) then relaxed it for up to 12 steps, towards 0.12 eV/Å. Atoms tagged 0 stayed where the potentials put them, and those tagged 2 moved as one body. The undoped stacks' and crystalline oxides' values were calculated beforehand in the DFT code, with the same PAW files. A threshold shift is the vacuum step of a blank, which is the same stack with a layer of HfO₂, less this stack's.", "check_against_measurements": "This method missed its check: for six elements, differences between mean shifts were 0.32 V off, where 0.25 was allowed and predicting no change gives 0.44. That supports a large change's direction, and not its size. The other quantities are unchecked. Measured with Ti alone, in other stacks: about +0.25 V for 1 nm of its oxide (Maeng et al., Applied Physics Letters 96, 082905, 2010). Measured with Y alone, in other stacks: −0.14 V for 0.1 nm of its oxide, and −0.22 V for 0.7 nm (Zheng et al., IEEE Transactions on Electron Devices, 2022).", "limits": "There is no silicon channel, gate metal or fixed charge, and the layer was put at the interface by hand. The potentials have no explicit long-range electrostatics. PET-MAD's energies favour large dipoles more than r²SCAN's do, so it probably exaggerates differences between layers. The slab's free faces can set its gap. The melt's height is fixed by an assumed volume for each oxide, which the added thickness mostly repeats.", "note": "This is one small glass. Its step scatters from glass to glass by 0.6 to 1.2 V, depending on the layer, so only the mean of many is a prediction. A state's shares are as the DFT code divides it among the atoms, and another division would give other shares.", "zero_of_the_shifts": "The blank only adds HfO₂ to HfO₂, which should shift nothing, yet its vacuum step lies 0.26 ± 0.05 V from that of the stack with no layer, for an unknown cause. So the zero of these shifts is unsure by about that much, and those from the blank were mostly more negative than the measured ones. This layer's mean shift is negative from the blank and positive from the stack with no layer, so the calculation doesn't show which way it moves a threshold.", "threshold_shift_of_all_cells_V": {"mean": -0.217, "standard_error": 0.07, "cells": 128, "mean_from_the_stack_with_no_layer": 0.047}, "r2SCAN": {"vacuum_step_hafnia_less_silica_eV": -1.113, "slab_gap_eV": 3.409, "highest_filled_state_shares": {"Si": 0.0, "O": 0.95, "Hf": 0.04, "Y": 0.01, "Ti": 0.0}, "lowest_empty_state_shares": {"Si": 0.01, "O": 0.22, "Hf": 0.02, "Y": 0.01, "Ti": 0.74}, "threshold_shift_V": -0.305, "largest_force_left_eV_per_angstrom": 0.215, "dopants": {"Ti": {"effective_coordination_number": 4.29, "oxygen_bond_angstrom": 1.863, "share_of_its_oxygens_on_Si": 0.25, "share_of_its_oxygens_on_Hf": 0.62}, "Y": {"effective_coordination_number": 5.25, "oxygen_bond_angstrom": 2.282, "share_of_its_oxygens_on_Si": 0.54, "share_of_its_oxygens_on_Hf": 0.5}}, "Si_O_Si_bridges": 41, "oxygens_on_one_Si": 14, "O_O_bonds": 0}, "structure_from_the_learned_potentials": {"cell_angstrom": [10.5, 10.5, 29.0], "elements": "Si O O Si Si Si Si O O Si Si O Si O O O O O O Si O O Si O O O O Si O Si O Si O O O O O O Si O O O Si O Si O Si Si O Si O Si Si O O Si O O O O O O O Si O Si O O O O O O O O O Hf Hf Hf O O O Hf O Hf O Hf O Hf Hf Hf O O O Hf O O Hf Hf O O Hf Hf O O O Hf O O Hf O O Hf O O O O O Hf Hf O O Hf O O Hf O O Hf Hf O O O O O O O O O O O Hf O O O O Y Ti O O O O O O Y Ti Y O O O Y Y O O O Y", "tags": "000110000011010101110110011001011111011101001111100011011110010010101010121212222212222122112112112121211122111211212122112212222111211211211122111111111111111111111", "positions_angstrom": [[0.76, 0.581, 5.784], [4.452, 4.374, 7.95], [8.65, 3.185, 6.673], [6.587, 3.361, 12.652], [9.904, 5.259, 10.205], [4.683, 7.5, 6.484], [5.706, 1.906, 5.877], [0.191, 9.733, 6.491], [2.17, 0.05, 5.132], [8.631, 1.666, 6.084], [6.139, 6.981, 10.464], [4.466, 7.079, 10.289], [9.533, 9.768, 7.633], [8.022, 0.13, 14.94], [4.379, 6.017, 5.871], [0.308, 4.293, 11.085], [1.183, 1.844, 6.709], [0.187, 1.068, 11.192], [8.713, 5.879, 11.162], [7.717, 1.713, 14.837], [5.341, 3.475, 5.612], [5.856, 10.151, 9.104], [9.46, 3.703, 16.214], [3.704, 10.429, 7.387], [3.813, 7.754, 7.84], [5.68, 0.362, 11.529], [0.104, 6.683, 9.777], [9.352, 4.511, 7.277], [2.787, 3.875, 5.973], [1.104, 5.838, 13.305], [4.206, 8.718, 5.493], [8.46, 5.765, 12.768], [10.241, 10.001, 9.051], [0.471, 4.217, 15.824], [3.867, 2.051, 15.515], [9.042, 2.52, 15.164], [7.197, 1.58, 5.334], [6.583, 8.437, 11.02], [3.208, 4.375, 9.034], [6.085, 5.832, 11.566], [8.646, 0.603, 7.327], [3.426, 3.994, 10.591], [1.56, 3.396, 6.921], [2.054, 3.38, 8.466], [3.237, 7.297, 9.241], [5.321, 3.96, 13.494], [0.867, 7.705, 10.783], [4.804, 1.708, 11.126], [2.158, 8.274, 9.938], [7.62, 7.162, 7.632], [9.89, 1.242, 5.091], [4.726, 0.668, 8.417], [6.658, 9.974, 10.542], [3.686, 1.75, 12.292], [8.622, 8.436, 7.629], [9.888, 10.306, 10.616], [6.972, 6.761, 9.081], [4.092, 1.484, 9.67], [5.934, 2.908, 11.211], [9.582, 4.357, 8.873], [0.354, 4.46, 6.642], [10.423, 8.902, 11.333], [4.675, 0.869, 5.157], [4.265, 4.461, 6.326], [8.218, 10.426, 10.648], [3.661, 10.243, 5.762], [2.562, 5.855, 9.014], [8.454, 5.859, 7.048], [1.532, 6.829, 12.025], [5.608, 1.663, 7.494], [7.887, 4.246, 12.917], [6.298, 7.531, 6.745], [10.451, 4.979, 20.273], [6.56, 1.497, 23.907], [7.626, 2.196, 19.481], [5.122, 1.496, 22.381], [2.202, 3.049, 16.168], [10.377, 4.991, 22.377], [6.234, 10.245, 22.094], [9.004, 4.99, 23.845], [3.708, 6.751, 21.902], [10.372, 1.495, 22.378], [2.334, 1.384, 20.277], [5.119, 8.497, 22.387], [3.706, 10.249, 21.899], [7.707, 10.244, 23.479], [8.966, 3.236, 21.894], [0.888, 6.59, 19.341], [7.71, 6.743, 23.479], [7.71, 3.24, 23.477], [6.385, 2.109, 15.658], [9.967, 5.779, 13.48], [3.748, 8.501, 23.859], [9.307, 3.253, 19.677], [4.886, 4.888, 20.34], [8.96, 6.746, 21.894], [5.826, 8.753, 18.382], [9.54, 10.138, 19.581], [1.308, 8.496, 23.906], [6.311, 6.85, 19.087], [2.457, 6.746, 23.483], [6.317, 3.648, 19.538], [6.243, 3.244, 22.086], [8.441, 4.948, 16.026], [7.883, 4.844, 19.886], [2.862, 9.981, 19.841], [0.993, 3.243, 22.086], [6.565, 4.992, 23.907], [0.863, 10.025, 16.693], [5.497, 9.307, 14.196], [2.506, 5.259, 19.536], [2.459, 3.243, 23.48], [5.676, 3.714, 17.712], [9.829, 8.758, 16.008], [0.986, 6.745, 22.093], [10.151, 8.284, 20.273], [0.984, 10.246, 22.093], [4.063, 6.667, 19.688], [2.455, 10.247, 23.483], [9.0, 8.496, 23.849], [4.828, 8.592, 20.25], [2.95, 6.991, 16.159], [3.75, 1.496, 23.855], [3.715, 3.242, 21.898], [3.074, 3.129, 19.89], [6.235, 6.746, 22.095], [1.313, 4.993, 23.906], [10.371, 8.496, 22.379], [5.126, 4.993, 22.382], [4.252, 7.361, 17.734], [4.909, 6.624, 14.858], [2.903, 2.717, 17.95], [8.956, 10.246, 21.892], [2.041, 4.506, 13.101], [1.06, 9.99, 18.716], [6.56, 8.495, 23.909], [7.047, 1.907, 13.312], [9.307, 0.101, 17.637], [1.307, 1.499, 23.908], [1.393, 6.648, 17.384], [8.207, 6.91, 19.772], [2.36, 7.926, 19.845], [3.754, 4.994, 23.851], [9.0, 1.49, 23.852], [4.882, 2.142, 19.874], [1.569, 2.728, 11.55], [8.163, 9.698, 16.492], [1.531, 6.636, 14.642], [4.15, 10.181, 18.372], [3.331, 4.839, 16.025], [10.126, 1.464, 20.272], [2.372, 8.924, 16.047], [7.053, 8.075, 16.327], [5.431, 4.463, 15.723], [6.299, 7.796, 14.634], [4.94, 0.892, 14.046], [1.2, 1.295, 15.954], [9.618, 3.221, 17.747], [9.495, 6.669, 18.315], [4.072, 5.342, 12.24], [5.032, 1.532, 17.513], [7.627, 6.894, 13.59], [6.56, 10.366, 17.329], [7.765, 8.96, 19.301], [10.034, 6.539, 16.069]]}, "structure_after_r2SCAN": {"cell_angstrom": [10.5, 10.5, 29.0], "elements": "Si O O Si Si Si Si O O Si Si O Si O O O O O O Si O O Si O O O O Si O Si O Si O O O O O O Si O O O Si O Si O Si Si O Si O Si Si O O Si O O O O O O O Si O Si O O O O O O O O O Hf Hf Hf O O O Hf O Hf O Hf O Hf Hf Hf O O O Hf O O Hf Hf O O Hf Hf O O O Hf O O Hf O O Hf O O O O O Hf Hf O O Hf O O Hf O O Hf Hf O O O O O O O O O O O Hf O O O O Y Ti O O O O O O Y Ti Y O O O Y Y O O O Y", "tags": "000110000011010101110110011001011111011101001111100011011110010010101010121212222212222122112112112121211122111211212122112212222111211211211122111111111111111111111", "positions_angstrom": [[0.76, 0.581, 5.784], [4.452, 4.374, 7.95], [8.65, 3.185, 6.673], [6.95, 2.739, 12.838], [9.966, 5.227, 10.178], [4.683, 7.5, 6.484], [5.706, 1.906, 5.877], [0.191, 9.733, 6.491], [2.17, 0.05, 5.132], [8.631, 1.666, 6.084], [6.131, 7.008, 10.463], [4.587, 7.46, 10.211], [9.533, 9.768, 7.633], [8.306, -0.866, 14.806], [4.379, 6.017, 5.871], [0.479, 4.318, 10.995], [1.183, 1.844, 6.709], [0.19, 1.063, 11.144], [8.746, 5.642, 11.189], [7.837, 0.683, 14.737], [5.341, 3.475, 5.612], [5.888, 10.147, 9.065], [9.591, 2.793, 16.154], [3.704, 10.429, 7.387], [3.813, 7.754, 7.84], [5.617, 0.208, 11.487], [0.044, 6.694, 9.764], [9.352, 4.511, 7.277], [2.787, 3.875, 5.973], [1.228, 5.566, 13.129], [4.206, 8.718, 5.493], [8.645, 5.228, 12.738], [10.259, 10.0, 9.033], [0.582, 3.291, 15.663], [3.815, 1.002, 15.374], [9.049, 1.577, 15.228], [7.197, 1.58, 5.334], [6.784, 8.4, 11.017], [3.266, 4.343, 9.076], [5.914, 5.824, 11.524], [8.646, 0.603, 7.327], [3.615, 3.795, 10.54], [1.56, 3.396, 6.921], [2.054, 3.38, 8.466], [3.292, 7.346, 9.296], [5.902, 3.371, 13.905], [0.822, 7.69, 10.793], [4.796, 1.616, 11.158], [2.122, 8.249, 9.966], [7.62, 7.162, 7.632], [9.89, 1.242, 5.091], [4.726, 0.668, 8.417], [6.696, 9.915, 10.487], [3.688, 1.704, 12.316], [8.622, 8.436, 7.629], [9.879, 10.305, 10.587], [6.996, 6.734, 9.088], [4.088, 1.411, 9.698], [5.995, 2.722, 11.465], [9.582, 4.357, 8.873], [0.354, 4.46, 6.642], [10.381, 8.907, 11.312], [4.675, 0.869, 5.157], [4.265, 4.461, 6.326], [8.215, 10.483, 10.582], [3.661, 10.243, 5.762], [2.699, 5.844, 9.215], [8.454, 5.859, 7.048], [1.349, 6.813, 12.075], [5.608, 1.663, 7.494], [8.238, 3.654, 12.714], [6.298, 7.531, 6.745], [10.709, 3.875, 20.176], [6.828, 0.373, 23.8], [7.886, 1.1, 19.402], [5.39, 0.372, 22.275], [2.412, 2.202, 16.1], [10.646, 3.868, 22.27], [6.502, 9.121, 21.988], [9.273, 3.866, 23.739], [3.977, 5.628, 21.795], [10.64, 0.372, 22.272], [2.599, 0.309, 20.129], [5.388, 7.374, 22.28], [3.975, 9.125, 21.792], [7.976, 9.121, 23.373], [9.235, 2.112, 21.787], [1.132, 5.514, 19.26], [7.978, 5.62, 23.373], [7.979, 2.117, 23.371], [6.4, 0.796, 15.438], [10.125, 5.276, 13.46], [4.017, 7.377, 23.752], [9.55, 2.16, 19.608], [5.149, 3.784, 20.216], [9.228, 5.622, 21.788], [6.093, 7.72, 18.272], [9.764, 9.047, 19.52], [1.576, 7.372, 23.8], [6.59, 5.722, 18.85], [2.726, 5.622, 23.377], [6.568, 2.528, 19.374], [6.511, 2.12, 21.979], [8.557, 4.051, 15.973], [8.109, 3.739, 19.845], [3.1, 8.897, 19.739], [1.262, 2.12, 21.98], [6.834, 3.868, 23.8], [1.002, 9.139, 16.687], [5.581, 8.665, 14.016], [2.757, 4.199, 19.446], [2.727, 2.12, 23.374], [6.017, 2.656, 17.506], [9.983, 7.787, 16.007], [1.255, 5.622, 21.987], [10.408, 7.171, 20.177], [1.253, 9.123, 21.986], [4.331, 5.569, 19.57], [2.723, 9.123, 23.376], [9.269, 7.372, 23.743], [5.124, 7.449, 20.146], [3.097, 6.14, 16.074], [4.019, 0.372, 23.749], [3.984, 2.118, 21.791], [3.323, 2.072, 19.8], [6.503, 5.623, 21.989], [1.582, 3.869, 23.8], [10.64, 7.373, 22.272], [5.395, 3.869, 22.276], [4.552, 6.231, 17.569], [4.914, 5.967, 14.629], [3.193, 1.827, 17.836], [9.225, 9.123, 21.786], [2.264, 4.336, 12.845], [1.25, 8.932, 18.681], [6.829, 7.371, 23.803], [7.366, 1.204, 13.215], [9.486, -0.87, 17.604], [1.576, 0.375, 23.801], [1.613, 5.619, 17.303], [8.442, 5.777, 19.678], [2.637, 6.844, 19.711], [4.022, 3.871, 23.745], [9.269, 0.367, 23.746], [5.12, 1.091, 19.683], [1.662, 2.646, 11.343], [8.358, 8.757, 16.416], [1.652, 6.051, 14.613], [4.405, 9.107, 18.297], [3.625, 3.971, 15.901], [10.38, 0.368, 20.179], [2.579, 8.076, 16.157], [7.041, 7.163, 16.201], [5.88, 4.207, 16.052], [6.325, 7.143, 14.47], [4.966, 0.214, 13.835], [1.291, 0.465, 16.133], [9.817, 2.346, 17.682], [9.726, 5.571, 18.235], [4.496, 4.581, 12.555], [5.138, 0.503, 17.289], [7.692, 6.169, 13.625], [6.821, 9.393, 17.328], [8.002, 7.852, 19.219], [10.246, 5.599, 16.009]]}, "run_times": ["melt and quench of 2 cells with the learned potential PET-MAD, 64 runs (165 atoms): 2,120 to 9,281 s each on 4 vCPUs (AMD EPYC, Intel Xeon).", "r²SCAN relaxation, 128 runs (165 atoms): 113 to 1,138 s each on 16 vCPUs (AMD EPYC, Intel Xeon).", "HSE06 single point, 4 runs (165 atoms): 720 to 931 s each on 16 vCPUs (Intel Xeon)."]}